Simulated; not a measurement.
{"formula": "KLiYF5", "space_group": "P2_1/c", "property": "Seebeck coefficient against doping and temperature", "of": {"carriers": "electrons"}, "method": {"name": "Boltzmann equation at a constant relaxation time, on HSE06's bands with spin–orbit coupling, as our own script fitted them to its levels and r²SCAN's", "program": "The DFT code and BoltzTraP2 26.3.1", "known_error": "In our only tests with gaps over 1 eV in r²SCAN, on three oxides and TiCoSb, whose gaps reach 2.2 eV, it fell short of all 14 measured coefficients, typically by a third. Our checks add no k-points between the lines that a note describes, so a value can occasionally be off by several times what they show, above all where many bands cross near an edge, as in a supercell."}, "notes": ["Each mass is that of one parabolic band with as many electrons and the same conductivity or Seebeck coefficient.", "The values without an axis are for grains of all orientations side by side. In so low a symmetry the axes are the conductivity's principal ones, which are found anew at each doping and temperature.", "While one sign of carrier conducts, the coefficient depends on how the relaxation time changes with energy, and not on its length. The second set of values has scattering in proportion to the density of states, which in doped crystals missed measurements by more, nearly always falling short, and sometimes had the wrong sign.", "The highest power factor is sought among the dopings of 10¹⁷ to 10²¹ per cm³ that give the coefficient the carriers' own sign, and leave the Fermi level within 0.5 eV of the gap.", "Doping only moves the Fermi level in the static crystal's bands, which is crude at 10²¹ per cm³. Phonon drag and polarons are left out, and whether the crystal can be so doped or so heated isn't calculated.", "The remaining notes are on the crystal's structure and ground state.", "The gap of a halide in r²SCAN is typically 25 to 35% too narrow, by our tests."], "caution": "Some of these results are doubtful; see the notes after them.", "values": {"net_doping_per_cm3": [1e+18, 1e+19, 1e+20, 1e+21], "seebeck_coefficient_microvolt_per_K": {"300 K": [-434, -241, -85, null], "600 K": [-524, -328, -147, null], "900 K": [-577, -380, -191, -51]}, "seebeck_coefficient_with_scattering_by_density_of_states_microvolt_per_K": {"300 K": [-390, -200, -57, null], "600 K": [-477, -282, -108, null], "900 K": [-527, -330, -146, -14]}, "seebeck_coefficient_by_axis_microvolt_per_K": {"best conducting": {"300 K": [-434, -241, -85, null], "600 K": [-525, -329, -149, null], "900 K": [-579, -382, -194, -55]}, "second": {"300 K": [-434, -241, -85, null], "600 K": [-524, -328, -147, null], "900 K": [-577, -380, -191, -52]}, "third": {"300 K": [-434, -241, -84, null], "600 K": [-523, -326, -145, null], "900 K": [-574, -377, -188, -44]}}, "conductivity_over_relaxation_time_1e18_per_ohm_m_s": {"300 K": [0.044, 0.44, 4.3, null], "600 K": [0.043, 0.43, 4.2, null], "900 K": [0.042, 0.41, 4.1, 32]}, "conductivity_over_relaxation_time_by_axis_1e18_per_ohm_m_s": {"best conducting": {"300 K": [0.047, 0.47, 4.6, null], "600 K": [0.046, 0.46, 4.5, null], "900 K": [0.045, 0.45, 4.4, 36]}, "second": {"300 K": [0.044, 0.44, 4.3, null], "600 K": [0.043, 0.43, 4.2, null], "900 K": [0.042, 0.41, 4.1, 32]}, "third": {"300 K": [0.041, 0.41, 4.0, null], "600 K": [0.04, 0.4, 3.9, null], "900 K": [0.038, 0.38, 3.7, 27]}}, "fermi_level_above_the_conduction_band_bottom_eV": {"300 K": [-0.06, 0.0, 0.12, null], "600 K": [-0.19, -0.06, 0.1, null], "900 K": [-0.33, -0.15, 0.07, 0.48]}, "conductivity_mass_in_electron_masses": {"300 K": [0.64, 0.64, 0.66, null], "600 K": [0.66, 0.66, 0.67, null], "900 K": [0.68, 0.68, 0.69, 0.89]}, "seebeck_mass_in_electron_masses": {"300 K": [0.63, 0.63, 0.64, null], "600 K": [0.63, 0.63, 0.64, null], "900 K": [0.64, 0.64, 0.64, 0.57]}, "highest_power_factor_over_relaxation_time_1e10_W_per_m_K2_s": {"300 K": 3.3, "600 K": 9.1, "900 K": 16}, "doping_at_that_power_factor_per_cm3": {"300 K": 4e+19, "600 K": 1e+20, "900 K": 2e+20}, "seebeck_coefficient_at_that_power_factor_microvolt_per_K": {"300 K": -132, "600 K": -134, "900 K": -144}, "gap_of_these_bands_eV": 9.56}, "structure": {"cell": {"a": 6.447, "b": 11.697, "c": 6.269, "beta": 113.58}, "sites": [["K", "4e", 0.0551, 0.1508, 0.0408], ["Li", "4e", 0.4394, 0.745, 0.5391], ["Y", "4e", 0.3176, 0.5026, 0.18], ["F", "4e", 0.044, 0.5095, 0.8249], ["F", "4e", 0.276, 0.6966, 0.2218], ["F", "4e", 0.2908, 0.175, 0.7834], ["F", "4e", 0.3345, 0.5331, 0.549], ["F", "4e", 0.4619, 0.1058, 0.4627]], "relaxed_in": "r²SCAN", "starting_structure": "a measured one from the Crystallography Open Database"}, "ground_state": {"method": "r²SCAN", "program": "dft", "energy_above_hull_meV_per_atom": 0, "magnetic_order": "none"}, "notes_on_the_results": {"notes": ["The bands are r²SCAN's, corrected by a fit to HSE06's own levels at 37 k-points. Near the edges the fit misses a point that is left out of it by about 2 meV, on average.", "The bands have a gap of 9.56 eV, against a gap of 8.19 eV in r²SCAN with spin–orbit coupling.", "Within 0.3 eV of their bottom, the conduction bands have minima at Γ (one valley).", "The sums count the calculated bands' states within 1.2 eV of the band edges, with BoltzTraP2's limit on the Fermi function's argument (fd._FD_XMAX) set to 60. For the second set, our script finds the mean squared velocity at each energy in bins of 0.005 meV, on up to eight randomly shifted k-meshes.", "BoltzTraP2 interpolated the bands from 693 k-points that symmetry leaves distinct, and misses further points near the edges by about 1 meV. The crystal's lattice planes lie up to 11.7 Å apart, so each k-point near a band edge was put on a line of 16 across the zone, at right angles to those planes. As a check, the sums were repeated with lines of half as many, and with a Fourier series that is smoother from one line to the next, each time with other random shifts. That changes the given tables of Seebeck coefficients and conductivities by 5% or less, with a coefficient's size taken as at least 86 μV/K and at most 500.", "A null Seebeck coefficient at one doping is where the Fermi level would lie over 0.5 eV beyond the gap, which wasn't calculated."]}, "run_times": {"this_property": ["r²SCAN+SOC single point with band energies, 7 runs (32 atoms, 24 k-points): from 13 s (bands at 7 k-points) to 93 s (bands at 46 k-points) on 16 vCPUs, summing to 6.0 min.", "Gaussian-process model of a hybrid's correction to the bands, 3 runs: 1 to 2 s each on 4 vCPUs (Intel Xeon), summing to 5 s.", "HSE06+SOC single point with band energies, 5 runs (32 atoms, 12 k-points, bands at 6 k-points, light settings): 2.1 to 4.1 min each on 32 vCPUs (Intel Xeon), summing to 15 min.", "r²SCAN+SOC single point with band energies, 9 runs (32 atoms, 24 k-points): from 2.3 min to 9.8 min (both of those: bands at 61 k-points) on 16 vCPUs (Intel Xeon), summing to 34 min.", "BoltzTraP2, band interpolation and Boltzmann transport, 3 runs (32 atoms, 41 bands): from 61 s to 81 s (both of those: 693 irreducible k-points) on 4 vCPUs (Intel Xeon), summing to 3.5 min.", "BoltzTraP2, band interpolation and search for valleys (32 atoms, 41 bands, 155 irreducible k-points): 2 s on 4 vCPUs (Intel Xeon).", "Together these used 19 vCPU-hours."]}}